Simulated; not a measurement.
{"formula": "MgCdO2", "space_group": "Cm", "property": "point defect", "of": {"defect": "F on O's site", "site": ["O", "2a", 0.3088, 0, 0.4593]}, "method": {"name": "r²SCAN supercell at one k-point, searched from several starting structures in PBEsol, corrected for its size, and set against HSE06's band edges", "program": "VASP 6.6.1, with our DFT code for the band edges and the permittivity, and pydefect 0.10.1 for the correction"}, "notes": ["The remaining notes are on the crystal's structure and ground state.", "The gap of an oxide of Zn, Cd, In or tetravalent Sn in r²SCAN is often half the real one."], "caution": "Some of these results are doubtful; see the notes after them.", "structure": {"cell": {"a": 11.229, "b": 3.363, "c": 5.952, "beta": 99.67}, "sites": [["Mg", "2a", 0, 0, 0], ["Mg", "2a", 0.2581, 0, 0.7583], ["Cd", "2a", 0.5074, 0, 0.5137], ["Cd", "2a", 0.7488, 0, 0.2342], ["O", "2a", 0.0811, 0, 0.7308], ["O", "2a", 0.3088, 0, 0.4593], ["O", "2a", 0.549, 0, 0.1668], ["O", "2a", 0.8222, 0, 0.9148]], "relaxed_in": "r²SCAN", "starting_structure": "a calculated one from the Alexandria database"}, "values": {"host_band_gap_eV": 2.42, "stable_charges": [1, 0], "transition_levels": [{"charges": "+1/0", "above_valence_band_eV": 2.36, "below_conduction_band_eV": 0.06, "kind": "shallow donor"}], "formation_energy_with_fermi_level_at_valence_band_top_eV": {"+1": -1.9, "0": 0.46}, "formation_energy_with_fermi_level_in_mid_gap_eV": -0.69, "growth_for_these_energies": {"favours_the_defect": "most", "chemical_potentials_from_elements_at_0_K_eV": {"F": -4.04, "O": -2.51}, "in_equilibrium_with": ["the phases into which the crystal would decompose, in its place", "elemental Cd", "solid CdO from the Materials Project", "solid MgO from the Materials Project", "solid MgF₂ from the Materials Project"]}}, "ground_state": {"method": "r²SCAN", "program": "our DFT code", "energy_above_hull_meV_per_atom": 121, "magnetic_order": "none"}, "notes_on_the_results": {"notes": ["Charges from +1 to −1 were calculated, in a supercell of 72 atoms whose images lie 10.1 Å apart. There, at one mean-value k-point, away from Γ, VASP relaxed eleven defect structures with PBEsol, and then, with r²SCAN, the best at each charge that the defect held. A relaxation stops, often at its first step in the second functional, once it is predicted to gain under 4 meV more in the first or 8 meV in the second, and that gain is counted. One that runs out of steps may have up to 50 meV left. The size correction (after Kumagai and Oba) uses a static permittivity of 7.3 to 8.1 by axis. Of three sites it is on the one that is lowest at a charge of +1, by 0.03 and 0.18 eV in PBEsol. Its other charges were started only there, and on another site its levels may differ. Of the four sites that O has, only three were calculated.", "Aligned by the mean electrostatic potential, HSE06's valence-band top lies 0.72 eV below r²SCAN's, and its conduction-band bottom 0.25 eV above r²SCAN's, whose gap is 1.45 eV with the supercell's settings. Unless it is said below, a deep level stays put while those edges move, so its depth changes by that edge's shift.", "The level (+1/0) is shallow: no deeper state of its electron was found by a search that began in PBEsol, and a hydrogen-like model with a calculated band mass of 0.27 free-electron masses binds it by roughly 0.062 eV.", "At a charge of +1, it has 1 Mg at 1.98 Å and 3 Cd at 2.39 to 2.43 Å, where O had 1 Mg at 1.96 Å and 3 Cd at 2.19 Å.", "These energies put the crystal 121 meV per atom above its competing phases of other formulas, so it is taken as level with them, which narrows the chemical potentials' range or fixes them.", "At a charge of −1 the extra electrons spread widely from each of the search's usual starting structures that settled in PBEsol, whose conduction band lies too low. So three distorted starting structures were relaxed again at a k-point where that band lies 0.63 eV higher. The lowest structure that kept those electrons localised was relaxed in r²SCAN at the usual k-point, and kept them there too.", "With the Fermi level at the valence-band top, the formation energy is 4.33 eV at a charge of −1. By these runs that charge is never stable, and in a larger cell the defect may not keep it.", "F₂ and O₂ are taken as no richer than at 1000 K and 1 bar, and all else is at 0 K. With the Fermi level less than 1.90 eV above the valence-band top its energy is below zero, so it would form until it had pushed the Fermi level back. No growth is in equilibrium with so unstable a crystal. Its own atoms' chemical potentials are on average 0.12 eV higher than those that are used, and one element's may be many times that, which would shift the formation energies, but not the levels.", "Only the nearest neighbours are listed, so longer bonds may be left out. HSE06 often makes so wide a gap too narrow, by a few tenths of an eV or, in the widest, by over 2 eV, so levels may lie further from one edge or both than is given, and one just inside the true gap may be missed. The edges' error also passes into the formation energies of charged states, and of those with a shallow or localised carrier.", "The remaining notes are on the crystal's structure and ground state.", "Another structure of this formula, one from OQMD in space group R-3m, lies 62 meV per atom below the crystal."], "on_the_method": {"known_error": "Twenty donors' levels were 0.15 eV from measured ones on average, but the seven deeper than 0.1 eV were 0.4 off and the worst 1.4; formation energies were 0.5 eV off for Schottky and Frenkel pairs, nearly all in halides, and a like calculation of neutral oxygen vacancies was 0.8 eV off."}}, "run_times": {"this_property": ["Our DFT code, r²SCAN single point (8 atoms, 80 k-points): 5 s on 4 vCPUs (AMD EPYC).", "Our DFT code, HSE06 single point (8 atoms, 128 k-points): 41 s on 16 vCPUs (AMD EPYC).", "Our DFT code, r²SCAN single point with band energies (8 atoms, 225 k-points, bands at 4 k-points): 7 s on 4 vCPUs (AMD EPYC).", "Our DFT code, r²SCAN DFPT Γ-point phonons, permittivity and Born charges with their ground state (8 atoms, 216 k-points, further k-points of its own for the field's response): 83 s on 16 vCPUs (AMD EPYC).", "pydefect, finite-size charge corrections, 11 runs: 2 to 3 s each on 4 vCPUs, summing to 28 s.", "Its runs, timed or not, include those on the perfect crystal, and any on an element, but not those behind its hull of competing phases."]}}